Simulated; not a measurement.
{"formula": "GdCo2In", "space_group": "Pmma", "property": "relaxed structure and formation energy", "method": {"name": "r²SCAN", "program": "dft", "known_error": "On magnetic metals in our tests, it missed measured formation enthalpies by 0.08 eV per atom and volumes by 2% on average. Its competing phases and elements may have used one too. Put on one zero, their energies agreed within 0.13 meV per atom in nine of ten, but about one magnetic run in fifty ended in another state."}, "notes": ["A learned potential took the relaxation's first steps, and DFT finished it. No distortion of lower symmetry was looked for, except any that an order of spins or orbitals brings, so the crystal may be unstable against one.", "The hull is built from a list of measured and predicted phases of these elements, in the same method. Most of those were relaxed by a learned potential and then loosely by DFT, which in a few left the potential's cell as it was.", "In our tests the cohesive energies of 22 transition metals missed by 0.4 eV per atom on average, and a compound carries its elements' errors in proportion.", "The states at the Fermi level are averaged over about 0.1 eV.", "A label such as Co1 counts that element's sites, in the structure's order.", "Our list of phases has no other structure of this formula, so none was compared.", "r²SCAN puts the magnetic metals Cr, Fe and Co too low in energy beside many of their compounds, so one that has been made can seem unstable, most of all where that element is among its competing phases. In our tests, the formation energies of CoSb, Co₂P, Zr₂Co, HfCo₂, FeGe, FeSi and Cr₃Si lay about 0.1 to 0.2 eV per atom above measured ones, but those of Pt's alloys with Cr or Fe (CrPt₃, FePt, FePt₃ and Fe₃Pt) lay about as far below.", "r²SCAN can give a metal moments that are too large, or that the real one lacks, and can choose the wrong order."], "values": {"formation_energy_eV_per_atom": -0.267, "energy_above_hull_meV_per_atom": 38, "cohesive_energy_eV_per_atom": 4.24, "band_gap_eV": 0.0, "states_at_fermi_level_per_eV_per_atom": 0.6, "unenhanced_sommerfeld_coefficient_mJ_per_K2_per_mol_of_atoms": 1.41, "density_g_per_cm3": 8.79, "volume_Å3_per_atom": 18.42, "magnetic_order": "antiferromagnetic", "kind_of_order_is_decided_in_this_method": true, "net_moment_μB_per_formula_unit": 0.0, "dimensions_of_bonding": 3, "is_polar": false, "nearest_neighbours_Å": {"Co–Co": 2.44, "Gd–Co": 2.73, "Co–In": 2.81}, "neighbours": {"Gd": "7 Co (1 at 2.73, 2 at 2.94 and 4 at 3.18 Å) and 6 In (4 at 3.24 and 2 at 3.31 Å)", "Co1": "6 Co (4 at 2.44 and 2 at 2.51 Å), 2 In at 2.86 Å and 4 Gd at 3.18 Å [icosahedron]", "Co2": "6 Co (4 at 2.44 and 2 at 2.78 Å), 3 Gd (1 at 2.73 and 2 at 2.94 Å) and 2 In at 2.81 Å", "In": "4 Co (2 at 2.81 and 2 at 2.86 Å), 6 Gd (4 at 3.24 and 2 at 3.31 Å) and 2 In at 3.34 Å"}, "shortest_distances_of_other_pairs_Å": {"Gd–Gd": 3.97}, "lowest_mixture_of_other_formulas": [{"formula": "GdIn", "space_group": "P4/mmm", "share_of_atoms": 0.5, "formation_energy_eV_per_atom": -0.611, "structure_is_from": "the Materials Project"}, {"formula": "Co", "share_of_atoms": 0.5}], "energy_above_that_mixture_meV_per_atom": 38}, "structure": {"cell": {"a": 5.023, "b": 4, "c": 7.334}, "sites": [["Gd", "2e", 0.25, 0, 0.2902], ["Co", "2b", 0, 0.5, 0], ["Co", "2e", 0.25, 0, 0.9185], ["In", "2f", 0.25, 0.5, 0.6503]], "relaxed_in": "r²SCAN", "before_relaxation": {"source": "a calculated one from the Open Quantum Materials Database", "space_group": "Pmma", "cell": {"a": 5.033, "b": 4.006, "c": 7.134}, "sites": [["Gd", "2e", 0.25, 0, 0.2804], ["Co", "2b", 0, 0.5, 0], ["Co", "2e", 0.25, 0, 0.9072], ["In", "2f", 0.25, 0.5, 0.6512]]}}, "notes_on_the_results": {"notes": ["The formation energy is relative to ferromagnetic hcp Gd, ferromagnetic fcc Co (lower in r²SCAN than its usual form) and tetragonal In.", "The relaxed crystal is itself among the listed phases, one built by analogy."]}, "run_times": {"relaxation_and_ground_state": ["r²SCAN single point, 8 runs (8 atoms, spin-polarised): from 16 s (72 k-points) to 48 s (320 k-points, light settings) on 4 vCPUs (AMD EPYC), summing to 4.2 min.", "r²SCAN single point, 34 runs (spin-polarised): from 10 s (8 atoms, 320 k-points, light settings) to 56 s (16 atoms, 189 k-points, light settings) on 16 vCPUs, summing to 13 min.", "r²SCAN relaxation, 4 runs (spin-polarised): from 24 s (8 atoms, 280 k-points, 6 steps) to 71 s (16 atoms, 140 k-points, 7 steps) on 16 vCPUs (AMD EPYC), summing to 2.5 min.", "r²SCAN single point, 3 runs (8 atoms, 320 k-points, spin-polarised, light settings): 2.7 to 3.9 min each on 16 vCPUs (AMD EPYC), summing to 9.9 min.", "r²SCAN single point, 3 runs (8 atoms, 320 k-points, spin-polarised, light settings): 3.6 to 4.2 min each on 4 vCPUs (AMD EPYC), summing to 12 min.", "r²SCAN single point with band energies (16 atoms, 288 k-points, bands at 164 k-points, spin-polarised): 59 s on 16 vCPUs (AMD EPYC).", "Together these used 8.2 vCPU-hours."]}}